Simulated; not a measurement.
{"formula": "NiPdSn", "space_group": "P2_1/m", "property": "band gap", "method": {"name": "HSE06, without phonons or spin–orbit coupling", "program": "dft", "known_error": "In our tests HSE06 closed several narrow gaps, of up to 0.3 eV, and an optical one of 0.75 eV. A zero can also be false where the real crystal has a lower symmetry."}, "structure": {"cell": {"a": 3.928, "b": 3.776, "c": 6.395, "beta": 98.93}, "sites": [["Ni", "2e", 0.2495, 0.25, 0.4951], ["Pd", "2e", 0.833, 0.25, 0.8342], ["Sn", "2e", 0.6821, 0.25, 0.2327]], "relaxed_in": "r²SCAN", "starting_structure": "a calculated one from the Alexandria database"}, "values": {"band_gap_eV": 0.0, "band_gap_with_spin_orbit_eV": null}, "ground_state": {"method": "r²SCAN", "program": "dft", "energy_above_hull_meV_per_atom": 51, "band_gap_eV": 0.0, "band_gap_with_spin_orbit_eV": 0.0, "magnetic_order": "none"}, "notes_on_the_results": {"notes": ["HSE06 with spin–orbit coupling wasn't run, since so plain a metal would have no gap with it either."]}, "run_times": {"this_property": ["HSE06 single point with band energies (6 atoms, 168 k-points, bands at 12 k-points): 23 s on 16 vCPUs (AMD EPYC)."]}}